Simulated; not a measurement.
{"formula": "SiSF2", "space_group": "Pnna", "property": "electric field gradients and quadrupole couplings", "method": {"name": "r²SCAN+rVV10", "program": "dft", "known_error": "In our tests on 74 crystals, 83 quadrupole couplings of various elements lay typically 10% from the measured ones, and within 25% four times in five, though small ones can be far off."}, "notes": ["The gradients are for atoms at rest. Vzz is the tensor's principal value of largest size. A coupling is the size of eQVzz/h, for the isotope's tabulated quadrupole moment Q (Stone, IAEA, INDC(NDS)-0833, 2021).", "The remaining notes are on the crystal's structure and ground state.", "The gap of a halide in r²SCAN+rVV10 is typically 25 to 35% too narrow, by our tests."], "values": {"sites": {"Si": {"Vzz_1e21_V_per_m2": 0.53, "asymmetry": 0.21}, "S": {"Vzz_1e21_V_per_m2": -14.8, "asymmetry": 0.53, "Vzz_axis": "at 88° to its shortest bond (to Si)", "isotope": "33S", "quadrupole_coupling_size_MHz": 24.8, "highest_NQR_line_MHz": 13.0}, "F": {"Vzz_1e21_V_per_m2": 11.0, "asymmetry": 0.1}}}, "structure": {"cell": {"a": 5.576, "b": 4.637, "c": 11.342}, "sites": [["Si", "4c", 0.25, 0, 0.151], ["S", "4d", 0.0044, 0.25, 0.25], ["F", "8e", 0.0916, 0.7005, 0.4297]], "relaxed_in": "r²SCAN+rVV10", "starting_structure": "a calculated one from the Alexandria database"}, "ground_state": {"method": "r²SCAN+rVV10", "program": "dft", "energy_above_hull_meV_per_atom": 44, "magnetic_order": "none"}, "notes_on_the_results": {"notes": ["By Löwdin's projections, S's p orbital along the axis of Vzz holds 1.79 electrons, and the two across it 1.41 each on average. These counts move charge from anions to cations, so they compare only between sites with like neighbours, and to about 0.03 electron. In our tests such counts followed large changes of a gradient, but not always those of about 10%."]}, "run_times": {"this_property": ["r²SCAN+rVV10 single point with electric field gradients (16 atoms, 144 k-points): 7 s on 16 vCPUs (AMD EPYC).", "r²SCAN+rVV10 single point (16 atoms, 144 k-points): 9 s on 16 vCPUs (AMD EPYC).", "Together these used 4.3 vCPU-minutes."]}}